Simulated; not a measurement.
{"material": "amorphous SiO₂/largely crystalline HfO₂ with an oxide layer of Mg", "family": "dipole layers between amorphous silica and largely crystalline hafnia", "design": {"dopant": "Mg", "codopant": null, "share": 50}, "added_cations_1e14_per_cm2": {"Mg": 7.26}, "method": "Learned potentials made this structure. NEP89 quenched the two films, and PET-MAD relaxed them, and then, with every mass set to 25 u, melted the middle of the stack at 5000 K, held it at 3200 K for 4.5 ps, cooled it to 1400 K in 9 ps and then to 100 K, and relaxed it. r²SCAN at 500 eV (PAW, Γ point, dipole correction) then relaxed it for up to 12 steps, towards 0.12 eV/Å. Atoms tagged 0 stayed where the potentials put them, and those tagged 2 moved as one body. A threshold shift is the vacuum step of a blank, which is the same stack with a layer of HfO₂, less this stack's.", "check_against_measurements": "This method missed its check: for six elements, differences between mean shifts were 0.32 V off, where 0.25 was allowed and predicting no change gives 0.44. That supports a large change's direction, and not its size. The other quantities are unchecked.", "limits": "There is no silicon channel, gate metal or fixed charge, and the layer was put at the interface by hand. The potentials have no explicit long-range electrostatics. PET-MAD's energies favour large dipoles more than r²SCAN's do, so it probably exaggerates differences between layers. The slab's free faces can set its gap.", "note": "This is one small glass. Its step scatters by about 0.8 V from glass to glass, so only the mean of many is a prediction. A state's shares are as the DFT code divides it among the atoms, and another division would give other shares.", "caution": "Some of these results are doubtful; see the notes after them.", "zero_of_the_shifts": "The blank only adds HfO₂ to HfO₂, which should shift nothing, yet its vacuum step lies 0.26 ± 0.05 V from that of the stack with no layer, for an unknown cause. So the zero of these shifts is unsure by about that much, and those from the blank were mostly more negative than the measured ones.", "threshold_shift_of_all_cells_V": {"mean": -0.404, "standard_error": 0.085, "cells": 128, "mean_from_the_stack_with_no_layer": -0.139}, "r2SCAN": {"vacuum_step_hafnia_less_silica_eV": -1.048, "slab_gap_eV": 4.362, "highest_filled_state_shares": {"Si": 0.0, "O": 0.95, "Hf": 0.05, "Mg": 0.0}, "lowest_empty_state_shares": {"Si": 0.1, "O": 0.58, "Hf": 0.23, "Mg": 0.09}, "threshold_shift_V": -0.974, "largest_force_left_eV_per_angstrom": 0.069, "dopants": {"Mg": {"effective_coordination_number": 4.33, "oxygen_bond_angstrom": 2.004, "share_of_its_oxygens_on_Si": 0.45, "share_of_its_oxygens_on_Hf": 0.71}}, "Si_O_Si_bridges": 42, "oxygens_on_one_Si": 12, "O_O_bonds": 0}, "structure_from_the_learned_potentials": {"cell_angstrom": [10.5, 10.5, 28.0], "elements": "Si O Si O Si O Si Si O O O Si O Si O O O Si O O O O Si O Si O O O O Si O O O O O O Si Si Si Si Si O O O O O Si O O O O O O O O O Si O O O Si Si O O O Si O Si O O Si Si O O Hf Hf O O Hf O Hf O O O O Hf Hf O Hf O Hf O O Hf O O O O O Hf O Hf O O O O Hf O O O O Hf O O Hf O O Hf Hf O O Hf O Hf Hf O Hf O O O Hf O O O Hf O O O O O O Hf Hf O Mg Mg O Mg Mg O O O O O O Mg Mg O Mg Mg", "tags": "0101000011111101111111011001100100101110100001111000001000010100110100101212211221211221122211122111212111112212111122111222121212212212221212221111111111111111", "positions_angstrom": [[3.743, 9.258, 7.307], [5.013, 3.488, 10.85], [0.996, 9.025, 6.466], [3.619, 1.197, 10.635], [5.669, 6.847, 7.473], [3.729, 0.395, 7.521], [1.188, 6.043, 6.146], [9.689, 3.949, 5.915], [9.809, 8.471, 14.591], [3.329, 6.995, 12.011], [7.67, 5.274, 10.751], [8.725, 1.436, 9.364], [1.436, 7.386, 10.236], [1.247, 3.713, 10.826], [6.398, 7.084, 8.898], [4.938, 4.053, 13.353], [3.159, 1.579, 13.912], [4.356, 6.077, 15.64], [0.096, 4.378, 9.895], [9.387, 0.482, 10.54], [3.256, 4.944, 15.377], [0.868, 2.12, 11.35], [3.985, 4.706, 6.268], [8.542, 1.503, 14.252], [4.393, 7.727, 12.954], [5.349, 4.508, 5.342], [6.988, 3.467, 7.176], [8.473, 2.831, 10.147], [4.235, 9.314, 13.1], [10.188, 5.199, 8.581], [9.614, 4.097, 7.542], [0.386, 10.306, 12.704], [8.946, 6.193, 8.865], [3.477, 3.138, 6.506], [1.586, 5.051, 11.778], [4.702, 2.614, 8.588], [5.63, 3.085, 12.253], [7.414, 7.831, 12.566], [3.934, 2.603, 10.008], [4.295, 1.884, 7.203], [8.369, 3.916, 11.334], [2.595, 9.152, 6.158], [4.532, 5.652, 7.518], [8.241, 4.316, 5.21], [0.747, 9.041, 8.076], [2.556, 3.496, 9.914], [1.777, 6.677, 11.678], [7.406, 9.223, 13.398], [1.774, 9.411, 14.566], [8.18, 1.117, 6.171], [0.695, 7.567, 5.799], [9.844, 1.242, 8.181], [0.072, 10.287, 5.978], [0.232, 5.026, 5.329], [1.401, 10.03, 10.356], [2.716, 5.594, 5.743], [6.854, 4.629, 6.024], [5.634, 1.477, 6.391], [7.288, 1.22, 8.582], [7.168, 3.582, 12.403], [9.772, 1.103, 6.529], [0.392, 0.519, 11.169], [5.046, 8.304, 6.971], [3.22, 8.6, 8.7], [7.858, 7.811, 10.971], [7.695, 6.618, 9.83], [6.85, 6.189, 6.534], [1.713, 8.759, 9.361], [0.929, 5.877, 7.757], [10.278, 2.436, 5.731], [0.568, 8.857, 13.652], [7.044, 1.832, 7.086], [5.812, 2.448, 15.433], [2.989, 3.066, 20.778], [9.54, 3.158, 14.309], [1.74, 6.558, 22.364], [5.843, 4.812, 22.788], [4.315, 6.927, 17.012], [2.842, 9.838, 18.623], [0.593, 4.808, 22.79], [1.74, 3.06, 22.364], [4.011, 1.316, 19.03], [8.238, 3.059, 20.778], [9.593, 6.364, 16.847], [9.561, 4.887, 19.064], [9.652, 8.308, 21.26], [6.99, 3.06, 22.364], [4.158, 7.332, 14.554], [10.457, 1.433, 17.184], [0.596, 8.308, 22.784], [4.402, 8.312, 21.26], [5.517, 10.062, 20.974], [1.394, 0.268, 17.715], [0.198, 4.677, 17.151], [1.855, 8.128, 18.531], [0.595, 1.31, 22.787], [8.237, 6.563, 20.777], [6.379, 10.23, 18.345], [0.873, 7.504, 12.785], [3.958, 3.115, 14.888], [3.036, 4.814, 22.736], [8.448, 6.524, 18.45], [0.266, 6.556, 20.974], [5.86, 7.164, 12.554], [4.366, 8.317, 19.181], [0.481, 1.976, 15.309], [5.39, 1.129, 17.186], [9.206, 8.331, 19.149], [0.268, 3.06, 20.974], [2.987, 10.059, 20.776], [4.045, 9.88, 16.922], [9.653, 4.808, 21.261], [9.09, 3.22, 16.906], [9.304, 1.277, 19.043], [8.281, 10.031, 18.673], [9.061, 10.389, 16.788], [8.287, 1.314, 22.736], [1.739, 10.058, 22.361], [8.041, 9.25, 15.499], [1.978, 5.186, 17.892], [7.441, 8.089, 17.024], [9.653, 1.311, 21.26], [5.845, 1.31, 22.789], [6.989, 6.561, 22.363], [2.976, 3.206, 18.604], [3.037, 8.31, 22.735], [3.116, 6.63, 18.68], [3.037, 1.312, 22.729], [4.134, 4.764, 19.167], [8.284, 4.811, 22.733], [4.402, 4.812, 21.261], [0.229, 4.724, 15.148], [8.288, 8.311, 22.736], [8.237, 10.062, 20.779], [7.026, 3.912, 16.441], [5.516, 3.061, 20.976], [2.988, 6.561, 20.777], [5.846, 8.313, 22.787], [6.351, 10.351, 15.632], [0.264, 10.059, 20.974], [8.097, 4.462, 14.828], [4.405, 1.31, 21.258], [6.991, 10.061, 22.365], [5.516, 6.562, 20.973], [6.782, 0.883, 13.985], [9.503, 6.276, 14.798], [6.714, 2.444, 17.876], [6.684, 5.28, 13.642], [5.521, 8.542, 17.584], [8.121, 6.68, 13.447], [3.749, 2.554, 16.854], [5.816, 5.402, 15.475], [7.086, 5.169, 17.975], [9.614, 3.892, 12.368], [1.029, 2.916, 18.078], [4.001, 0.57, 12.34], [1.453, 0.821, 14.21], [5.644, 1.529, 12.612], [8.315, 3.134, 18.853], [3.632, 9.274, 15.097]]}, "structure_after_r2SCAN": {"cell_angstrom": [10.5, 10.5, 28.0], "elements": "Si O Si O Si O Si Si O O O Si O Si O O O Si O O O O Si O Si O O O O Si O O O O O O Si Si Si Si Si O O O O O Si O O O O O O O O O Si O O O Si Si O O O Si O Si O O Si Si O O Hf Hf O O Hf O Hf O O O O Hf Hf O Hf O Hf O O Hf O O O O O Hf O Hf O O O O Hf O O O O Hf O O Hf O O Hf Hf O O Hf O Hf Hf O Hf O O O Hf O O O Hf O O O O O O Hf Hf O Mg Mg O Mg Mg O O O O O O Mg Mg O Mg Mg", "tags": "0101000011111101111111011001100100101110100001111000001000010100110100101212211221211221122211122111212111112212111122111222121212212212221212221111111111111111", "positions_angstrom": [[3.743, 9.258, 7.307], [4.992, 3.528, 10.815], [0.996, 9.025, 6.466], [3.586, 1.23, 10.602], [5.669, 6.847, 7.473], [3.729, 0.395, 7.521], [1.188, 6.043, 6.146], [9.689, 3.949, 5.915], [9.796, 8.496, 14.533], [3.341, 7.004, 11.931], [7.666, 5.296, 10.748], [8.723, 1.445, 9.358], [1.414, 7.385, 10.21], [1.235, 3.727, 10.825], [6.398, 7.084, 8.898], [4.94, 4.066, 13.302], [3.154, 1.599, 13.856], [4.328, 6.104, 15.55], [0.088, 4.385, 9.889], [9.38, 0.496, 10.534], [3.223, 4.982, 15.279], [0.862, 2.129, 11.335], [3.985, 4.706, 6.268], [8.53, 1.513, 14.225], [4.393, 7.759, 12.871], [5.349, 4.508, 5.342], [6.988, 3.467, 7.176], [8.476, 2.854, 10.108], [4.21, 9.339, 13.021], [10.188, 5.199, 8.581], [9.614, 4.097, 7.542], [0.385, 10.312, 12.673], [8.946, 6.193, 8.865], [3.477, 3.138, 6.506], [1.581, 5.066, 11.768], [4.702, 2.614, 8.588], [5.629, 3.101, 12.201], [7.416, 7.874, 12.516], [3.909, 2.638, 9.989], [4.295, 1.884, 7.203], [8.37, 3.93, 11.302], [2.595, 9.152, 6.158], [4.532, 5.652, 7.518], [8.241, 4.316, 5.21], [0.747, 9.041, 8.076], [2.534, 3.526, 9.89], [1.781, 6.686, 11.649], [7.405, 9.268, 13.332], [1.771, 9.424, 14.537], [8.18, 1.117, 6.171], [0.695, 7.567, 5.799], [9.844, 1.242, 8.181], [0.072, 10.287, 5.978], [0.232, 5.026, 5.329], [1.399, 10.035, 10.34], [2.716, 5.594, 5.743], [6.854, 4.629, 6.024], [5.634, 1.477, 6.391], [7.288, 1.22, 8.582], [7.17, 3.58, 12.358], [9.772, 1.103, 6.529], [0.392, 0.529, 11.15], [5.046, 8.304, 6.971], [3.22, 8.6, 8.7], [7.897, 7.838, 10.933], [7.702, 6.634, 9.821], [6.85, 6.189, 6.534], [1.71, 8.76, 9.358], [0.929, 5.877, 7.757], [10.278, 2.436, 5.731], [0.57, 8.869, 13.62], [7.044, 1.832, 7.086], [5.785, 2.461, 15.363], [2.957, 3.093, 20.694], [9.526, 3.169, 14.278], [1.708, 6.585, 22.281], [5.812, 4.84, 22.704], [4.277, 6.961, 16.915], [2.819, 9.863, 18.544], [0.562, 4.836, 22.707], [1.709, 3.088, 22.28], [3.995, 1.345, 18.949], [8.207, 3.087, 20.695], [9.589, 6.397, 16.777], [9.542, 4.915, 18.98], [9.62, 8.336, 21.176], [6.959, 3.088, 22.281], [4.166, 7.354, 14.462], [10.437, 1.452, 17.122], [0.564, 8.336, 22.701], [4.371, 8.34, 21.176], [5.486, 10.089, 20.891], [1.388, 0.304, 17.628], [0.182, 4.7, 17.096], [1.847, 8.155, 18.448], [0.564, 1.338, 22.704], [8.206, 6.591, 20.694], [6.363, 10.256, 18.272], [0.895, 7.519, 12.76], [3.934, 3.145, 14.829], [3.005, 4.841, 22.653], [8.429, 6.562, 18.36], [0.234, 6.584, 20.891], [5.863, 7.22, 12.458], [4.357, 8.337, 19.094], [0.48, 1.998, 15.25], [5.369, 1.162, 17.129], [9.178, 8.361, 19.07], [0.236, 3.088, 20.89], [2.955, 10.087, 20.693], [4.024, 9.916, 16.847], [9.621, 4.836, 21.178], [9.073, 3.237, 16.817], [9.289, 1.306, 18.969], [8.258, 10.062, 18.602], [9.048, 10.412, 16.72], [8.256, 1.341, 22.652], [1.707, 10.086, 22.278], [8.024, 9.285, 15.431], [1.973, 5.208, 17.804], [7.421, 8.113, 16.953], [9.621, 1.338, 21.177], [5.813, 1.338, 22.706], [6.957, 6.589, 22.28], [2.947, 3.24, 18.532], [3.006, 8.338, 22.651], [3.103, 6.655, 18.595], [3.005, 1.34, 22.646], [4.116, 4.792, 19.084], [8.253, 4.839, 22.649], [4.371, 4.839, 21.177], [0.216, 4.737, 15.091], [8.256, 8.338, 22.653], [8.205, 10.09, 20.695], [7.004, 3.935, 16.37], [5.485, 3.088, 20.892], [2.956, 6.588, 20.694], [5.814, 8.341, 22.703], [6.323, 10.36, 15.568], [0.232, 10.087, 20.891], [8.077, 4.483, 14.757], [4.373, 1.338, 21.175], [6.959, 10.088, 22.282], [5.485, 6.59, 20.889], [6.758, 0.933, 13.954], [9.5, 6.295, 14.744], [6.704, 2.465, 17.803], [6.681, 5.301, 13.582], [5.501, 8.581, 17.496], [8.1, 6.718, 13.411], [3.732, 2.606, 16.786], [5.784, 5.418, 15.402], [7.08, 5.193, 17.886], [9.62, 3.902, 12.329], [1.003, 2.946, 18.008], [3.997, 0.598, 12.295], [1.456, 0.832, 14.173], [5.646, 1.542, 12.537], [8.298, 3.168, 18.772], [3.64, 9.301, 15.026]]}, "notes_on_the_results": {"known_limit": "The melt's height was fixed by an assumed volume for each oxide, mostly near its crystal's, so the added thickness largely repeats that input, and says little about which volumes suit a glass. Also, the blank's own HfO₂ opens about two Si–O–Si bridges a cell, and leaves about four more oxygens on one Si, so a gain in bridges against the blank needn't mean that a layer makes any. "}, "run_times": ["melt and quench of 2 cells with the learned potential PET-MAD, 64 runs (160 atoms): 1,959 to 4,689 s each on 4 vCPUs (AMD EPYC, Intel Xeon).", "r²SCAN relaxation, 128 runs (160 atoms): 95 to 532 s each on 16 vCPUs (AMD EPYC, Intel Xeon).", "HSE06 single point, 4 runs (160 atoms): 400 to 609 s each on 16 vCPUs (AMD EPYC, Intel Xeon)."]}